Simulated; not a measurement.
{"formula": "Sc6MnGa2", "space_group": "P-62m", "property": "orbital make-up of the electronic states", "method": {"name": "r²SCAN, with Löwdin's projections of the states", "program": "our DFT code", "known_error": "In our tests on 61 crystals, our DFT code and VASP agreed within 0.05 eV on a centre and 1 point on a share nine times in ten, but another choice of orbitals often changes a share by 10 to 60% of itself, and typically moves a centre by 0.1 eV, or by 0.3 for an early metal's d and 0.7 for a metal's p."}, "notes": ["Our DFT code projects the states on free atoms' orbitals, made orthogonal by Löwdin's method, and our own script averages over energy, so counts and shares are approximate.", "A shell's centre is the mean energy of the middle 80% of its filled states, over all its element's atoms, and its marks are the means around their 10% and 90% points. Its count includes its share of the bonds, so a formally empty shell has one too.", "Energies are from the Fermi level, and states are counted down to −12 eV, or −17 for Sc 3d, Ga 4s and Ga 4p. A shell may have gaps between its marks, so its centre is a mean and needn't be a level. Weight in a distant band can pull a mark far out, and the centre too.", "Densities of states are of both spins, and are converged to about 5%, except beside narrow peaks and in dips. Those at the Fermi level are averaged over about 0.1 eV, so beside a steep edge they take in its tail.", "The rest of the states lies in shells that aren't named, such as most elements' outer s, or in no orbital, as between the atoms. Most metals' empty p shells aren't projected on, so their neighbours' counts and shares take in part of that weight.", "The d shell of Sc is wide enough to take in part of the neighbours' states, so its weight in the filled states and at the Fermi level can be too high.", "The remaining notes are on the crystal's structure and ground state.", "r²SCAN can give a metal moments that are too large, or that the real one lacks, and can choose the wrong order."], "values": {"filled_shells": {"Sc 3d": {"electrons_per_atom": 1.8, "centre_eV": -1.27, "lower_mark_eV": -3.6, "upper_mark_eV": -0.2}, "Mn 3d": {"electrons_per_atom": 5.6, "centre_eV": -3.03, "lower_mark_eV": -3.5, "upper_mark_eV": -1.1}, "Ga 4s": {"electrons_per_atom": 1.3, "centre_eV": -6.2, "lower_mark_eV": -7.3, "upper_mark_eV": -3.5}, "Ga 4p": {"electrons_per_atom": 2.8, "centre_eV": -1.77, "lower_mark_eV": -3.8, "upper_mark_eV": -0.6}}, "states_at_the_fermi_level_per_eV_per_atom": 0.64, "mean_states_per_eV_per_atom_in_ranges_from_the_fermi_level": {"−1.5 to 0 eV": 0.88, "−0.3 to 0 eV": 0.72, "0 to 0.3 eV": 0.89, "0 to 1.5 eV": 1.09}, "shares_at_the_fermi_level_percent": {"Sc 3d": 72, "Mn 3d": 10, "Ga 4p": 9, "the rest": 8}, "states_at_the_fermi_level_per_eV_per_atom_of_its_element": {"Sc 3d": 0.69, "Mn 3d": 0.59, "Ga 4s": 0.013, "Ga 4p": 0.26}}, "structure": {"cell": {"a": 7.847, "c": 3.567}, "sites": [["Sc", "3f", 0.3972, 0, 0], ["Sc", "3g", 0.7383, 0, 0.5], ["Mn", "1a", 0, 0, 0], ["Ga", "2d", "1/3", "2/3", 0.5]], "relaxed_in": "r²SCAN", "starting_structure": "a calculated one from the Alexandria database"}, "ground_state": {"method": "r²SCAN", "program": "our DFT code", "energy_above_hull_meV_per_atom": 34, "magnetic_order": "ferrimagnetic"}, "notes_on_the_results": {"notes": ["Within 1.5 eV of the Fermi level the density of states, per eV and atom and averaged over about 0.1 eV, is highest (1.49) at +0.80 eV. Within 1.5 eV of the Fermi level it is lowest (0.55) at −1.35 eV."]}, "run_times": {"this_property": ["Our DFT code, r²SCAN single point with density of states (9 atoms, 360 k-points, 1,800-point k-mesh for the density of states, spin-polarised): 55 s on 16 vCPUs (AMD EPYC)."]}}